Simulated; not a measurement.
{"formula": "K3Na3MnI8", "space_group": "R-3m", "property": "magnetic ordering temperature, exchange couplings and magnons", "method": {"name": "r²SCAN+U+rVV10 (U = 1.7 eV on Mn) fit to collinear orders' energies, with a classical Monte Carlo", "program": "The DFT code and UppASD 6.0.2", "known_error": "On oxides and fluorides with a U it was mostly too low, and came within a quarter of the measured ordering temperature for 7 of 9 in our first test but only 1 of 11 in a second, where it gave 0.1 to 2 times the measured one, and it was far too high for a ferromagnetic iodide."}, "notes": ["These values belong to the calculated collinear order, which may well not be the real one, and another order would have others.", "The couplings are from the energies of collinear orders, with the relaxed crystal held. 6 runs were made, in cells of up to 30 atoms. The k-meshes have 8 to 16 points.", "The model leaves out anisotropy, which can hold a collinear order against a small gain.", "The Curie–Weiss temperature is much rougher than an ordering temperature, and can have the wrong sign where couplings compete.", "A coupling's neighbours are the number of such pairs that an atom of its first site has, on average.", "With the same couplings, quantum spins S would have mean-field and Curie–Weiss temperatures (S + 1)/S times as large as these classical ones.", "With a U the couplings and magnons may still be too strong. Classical spins order too low, which can hide that in the temperature.", "The values leave out spin–orbit coupling.", "The remaining notes are on the crystal's structure and ground state.", "In our tests on five chlorides and bromides, the gap in r²SCAN with a U was up to 1.5 eV too narrow.", "r²SCAN+U+rVV10 can choose the wrong magnetic order, or give one to a crystal that really has none."], "caution": "Some of these results are doubtful; see the notes after them.", "structure": {"cell": {"a": 9.167, "c": 23.974}, "sites": [["K", "9d", 0.5, 0, 0.5], ["Na", "9e", 0.5, 0, 0], ["Mn", "3a", 0, 0, 0], ["I", "6c", 0, 0, 0.2585], ["I", "18h", 0.155, 0.845, 0.0697]], "relaxed_in": "r²SCAN+U+rVV10 (U = 1.7 eV on Mn)", "starting_structure": "a calculated one from the Alexandria database"}, "values": {"neel_temperature_K": null, "mean_field_temperature_K": null, "curie_weiss_temperature_K": -2.3, "model_keeps_the_order": false, "magnon_bandwidth_meV": null, "mean_spins_with_what_they_induce_μB": {"Mn": 5.0}, "chief_couplings": [{"pair": "Mn–Mn", "distance_Å": 9.17, "neighbours": 6, "spins": "67% opposed", "J_meV": -0.07}, {"pair": "Mn–Mn", "distance_Å": 9.59, "neighbours": 6, "spins": "67% opposed", "J_meV": -0.03}]}, "ground_state": {"method": "r²SCAN+U+rVV10", "program": "dft", "energy_above_hull_meV_per_atom": 24, "magnetic_order": "antiferromagnetic", "kind_of_order_is_decided_in_this_method": false}, "notes_on_the_results": {"notes": ["They are fitted to E = −Σ J e·e over pairs of unit vectors, so a positive J favours parallel spins. There are 2 couplings, out to 9.6 Å, which take in those of longer bonds. The fit misses the energies by 0.00 meV per spin, where those energies span 0.39 meV per spin.", "All of one atom's couplings add up to: Mn +0.20 meV. In such a sum each counts as positive where it favours this order. In the model, parallel spins lie 0.39 meV per spin above this order, with the structure held.", "Cooled in UppASD, the model ends in a spiral or canted state, 0.01 meV per spin below this order. That gain is 12.4% of the cooled state's energy. In that state the Mn–Mn pairs at 9.17 Å that are parallel in this order have a mean cosine of 0.00, and the Mn–Mn pairs at 9.17 Å that are opposed in this order have a mean cosine of −0.71.", "In a classical Monte Carlo (UppASD) the cooled state orders at 0.28 K, against 0.85 K in mean field. Since that state isn't the collinear order that was calculated, neither of its temperatures is given as a value. In one direction the order has next to no stiffness, so the Monte Carlo's figure depends much on the shape of the sample that was simulated, and isn't given as a value.", "The remaining notes are on the crystal's structure and ground state.", "The magnetic order is undecided, since the lowest states are too close to rank with confidence. The spins lie 9.2 Å or more apart and hardly couple, so they would be paramagnetic at all but the lowest temperatures.", "The gap depends on the order: in r²SCAN+U+rVV10 and on the same k-points, another state, with a net moment of 5.0 μB per formula unit, has a gap that is 0.24 eV narrower."]}, "run_times": {"this_property": ["r²SCAN+U+rVV10 single point, 6 runs (30 atoms, spin-polarised): from 17 s (8 k-points) to 34 s (15 k-points) on 16 vCPUs (Intel Xeon), summing to 2.4 min.", "UppASD, classical Heisenberg Monte Carlo temperature scan with the model's ground state (2 spins and 12 couplings per cell, supercells of some thousands of spins): 24 s on 16 vCPUs (AMD EPYC).", "Together these used 44 vCPU-minutes."]}}